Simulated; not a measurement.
{"film": "amorphous In–Zn oxide (In:Zn = 1:1)", "defect": "one added H", "method": "Plane-wave PAW DFT in VASP 6.6.1, with the potentials In_d, Ga_d_GW, Zn, O and H, at 450 eV, in a periodic amorphous cell of about 72 metal atoms, made self-consistent at the one k-point (¼, ¼, ¼). Each run begins with a rough one in PBEsol, which in a charged cell gives a BRMIX warning, as it starts from neutral atoms. Every run is a single point at a structure that r²SCAN relaxed in our DFT code, in a cell that a learned potential had quenched. A defect's structure is a minimum from a search about one site. It needn't be the lowest there, nor its charge the stable one. The cell has one defect for about 100 O, and a uniform background cancels any charge. Its O are matched to the perfect film's by the least movement, which also names any vacant site, and a distance from the defect is from the nearest of that site and its H. r²SCAN and LAK are meta-GGAs, and HSE06 is a screened hybrid. A quadrupole coupling, as NMR sees it, is C_Q = eQV_zz/h, where V_zz is the largest principal value in size of the electric field gradient at the nucleus, with the atoms at rest and no spin. η is that tensor's asymmetry, from 0 to 1, and near 1 the sign of C_Q means little. Q is 2.85783 for ²H, −25.58 for ¹⁷O, 772 for ¹¹⁵In, 107 for ⁷¹Ga and 122 for ⁶⁷Zn, in mb (Pyykkö, Mol. Phys. 116, 1328, 2018), the last good to 8%. The cores are frozen, so their polarisation is left out. The atoms described are any H, any hydroxyl's O, the nearest metal to any H on metal and, where electrons are trapped, the nearby metal or pair of metals whose spheres gain most s electrons in r²SCAN. Beside an H, those must also match the metals that hold the electrons in our DFT code. If that leaves no O or no metal, the most changed one is added, which is that within 4 Å whose 1s level the defect moves most, up or down. In, Ga and Zn count as bonded to O within 2.65, 2.35 and 2.5 Å, and to H within 2.45, 2.2 and 2.25, and H to O within 1.3.", "film's_making": "The film is modelled by 7 cubic, periodic and stoichiometric cells of 162 atoms, with no surface and no hydrogen of their own. A learned potential cooled each from a melt, at 10 K/ps from 1,900 to 700 K, at no pressure. 5 more of this film's cells were dropped for beginning to crystallise. r²SCAN relaxed the cells to zero pressure, though a cube keeps a shear stress of about 1 GPa, and aged them: it put a vacancy (neutral, and +2) or a proton at each O, or a hydride beside each metal atom, relaxed, undid that and relaxed again, and kept any form that was over 0.04 eV lower with no O–O or metal–metal bond. A wider search can still find lower ones. A sputtered or ALD film isn't made so, and its structure may differ.", "known_errors": "Against PySCF's r²SCAN with all electrons in 11 small molecules, the gradients at In, Ga and Zn were on average 10 to 12% too small with the usual potentials, and 2 to 4% with semicore ones, which free the next s and p shells. With either they were about 4% too small at O, and 3% too large at H. In four cells of amorphous InGaZnO₄, semicore potentials raised In's by 10%, Ga's by 9% and Zn's by 4%. No value here is corrected for that. In five defects' cells with the usual potentials, a cutoff of 600 eV or four k-points moved an element's in r²SCAN by under 1% on average. No larger cell was tried, and no second code has repeated a film.", "lab_check": "Against seven measured couplings of Zn, Ga and O in crystalline oxides and hydroxides, r²SCAN's median miss was 20%, which misses our bar of 15%, LAK's 20% and HSE06's 18%. r²SCAN's were 20 to 26% too small at three Ga, 43% at the one Zn, and up to 17% too large at three O. With semicore potentials, which we tried afterwards, its median miss was 18%. We found none at In or H, or in a film.", "series": "Quadrupole couplings: added H atoms in amorphous In–Zn oxide (In:Zn = 1:1)", "cell": {"name": "cell 4, site 161", "atoms_with_no_defect": "In36 Zn36 O90", "side_Å": 12.76, "film's_density_g/cm³": 6.32}, "charge": "−1", "hydrogen_is": "H on metal", "atoms_within_4_Å_of_the_defect_or_described_below,_by_their_numbers_in_this_cell,_xyz_in_Å": "H 162: 0.00 0.00 0.00; In 10: 1.56 0.91 0.06; Zn 57: -2.01 -0.47 0.99; O 96: -1.80 -1.57 -0.62; O 115: 2.00 -0.35 1.77; Zn 44: 0.64 -1.73 2.03; O 104: -1.70 1.66 -1.42; O 101: 0.64 2.58 1.05; Zn 54: -2.36 -0.14 -1.71; O 158: 1.03 0.87 -2.62; Zn 53: -0.33 -2.77 -0.99; Zn 64: 1.95 -1.01 -2.16; O 75: -1.27 -1.43 2.52; O 83: -2.58 1.29 1.33; In 34: -1.51 2.83 0.41; O 72: 3.13 -0.38 -0.77; O 74: 0.60 -3.16 0.71; O 161: 0.34 -2.01 -2.62; O 102: 2.66 2.62 -0.87; In 16: -0.54 2.65 -2.81; In 21: -0.25 -0.34 -3.96", "about_this_form": ["This form came from a search for H on metal, which usually isn't the lowest at this charge: in r²SCAN a hydroxyl beside a metal–metal bond is often lower.", "The film doesn't go back once this defect is undone, so its changes include a lasting rearrangement."], "nuclei": [{"nucleus": "²H of atom 162", "is": "an H on metal", "neighbours_(and_how_many_O_each_metal_has)": "In at 1.80 Å (4 O); nearest O at 2.47 and 2.69 Å", "C_Q_MHz": {"r²SCAN": 0.05, "LAK": 0.052, "HSE06": 0.051}, "η": {"r²SCAN": 0.02, "LAK": 0.01, "HSE06": 0.02}}, {"nucleus": "¹⁷O of atom 72", "is": "the most changed O within 4 Å", "neighbours_(and_how_many_O_each_metal_has)": "Zn at 1.93 Å (4 O), In at 2.19 Å (4 O), In at 2.31 Å (6 O), In at 2.36 Å (7 O)", "from_the_defect_Å": 3.24, "in_the_perfect_film": "Zn at 1.92 Å (4 O), In at 2.15 Å (5 O), In at 2.39 Å (6 O), In at 2.41 Å (6 O)", "moved_from_there_Å": 0.14, "in_the_perfect_film_in_r²SCAN": {"C_Q_MHz": 3.34, "η": 0.07}, "C_Q_MHz": {"r²SCAN": 3.31, "LAK": 3.04, "HSE06": 3.5}, "η": {"r²SCAN": 0.23, "LAK": 0.25, "HSE06": 0.21}}, {"nucleus": "¹¹⁵In of atom 10", "is": "the nearest metal to an H on metal", "neighbours": "O at 2.15, 2.17, 2.19 and 2.24 Å; H at 1.80 Å; nearest metal Zn at 2.96 Å", "from_the_defect_Å": 1.8, "in_the_perfect_film": "O at 2.08, 2.11, 2.15, 2.18 and 2.22 Å; nearest metal In at 3.16 Å", "moved_from_there_Å": 0.73, "in_the_perfect_film_in_r²SCAN": {"C_Q_MHz": 359, "η": 0.05}, "C_Q_MHz": {"r²SCAN": 226, "LAK": 225, "HSE06": 236}, "η": {"r²SCAN": 0.62, "LAK": 0.65, "HSE06": 0.62}}], "other_atoms_within_4_Å": {"columns": "the atom (and its neighbours), its distance from the defect in Å, C_Q in MHz in the perfect film in r²SCAN, the same here in r²SCAN, LAK and HSE06, and η here in r²SCAN", "rows": ["Zn 57 (4 O) 2.29 28.5 30.0 30.6 30.7 0.69", "O 96 (Zn4) 2.47 -2.55 -3.08 -3.00 -3.15 0.55", "O 115 (In2Zn2, was InZn2) 2.69 4.20 -2.19 -2.10 -2.31 0.98", "Zn 44 (4 O) 2.74 -13.4 13.8 14.0 14.0 0.75", "O 104 (In3Zn) 2.77 1.93 2.01 1.86 2.07 0.23", "O 101 (In4) 2.86 1.13 1.35 1.26 1.40 0.80", "Zn 54 (4 O) 2.92 27.0 25.5 25.9 25.9 0.69", "O 158 (In3Zn) 2.95 3.46 3.30 3.14 3.47 0.35", "Zn 53 (4 O) 2.96 23.1 23.9 24.4 24.3 0.60", "Zn 64 (4 O) 3.08 -23.1 -25.0 -25.4 -26.3 0.85", "O 75 (Zn4) 3.16 -1.12 -1.81 -1.74 -1.89 0.80", "O 83 (In2Zn) 3.18 3.13 3.53 3.23 3.76 0.11", "In 34 (6 O) 3.23 257 233 230 246 0.56", "O 74 (In2Zn2) 3.30 -1.00 -1.24 -1.22 -1.34 0.08", "O 161 (InZn3) 3.32 2.73 2.54 2.44 2.62 0.16", "O 102 (In4) 3.83 1.41 0.96 0.92 0.99 0.35", "In 16 (6 O) 3.90 -350 -354 -354 -372 0.67", "In 21 (5 O) 3.98 201 202 201 213 0.75"]}, "run_times": ["r²SCAN ground state, with core levels and field gradients, in VASP, 2 runs (162 to 163 atoms): 439 to 697 s each on 16 vCPUs (AMD EPYC, Intel Xeon).", "LAK ground state, with core levels and field gradients, in VASP (163 atoms): 639 s on 16 vCPUs (Intel Xeon).", "HSE06 ground state, with core levels and field gradients, in VASP (163 atoms): 4,195 s on 16 vCPUs (Intel Xeon)."]}